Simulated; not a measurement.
{"formula": "Ba3Sb4O", "space_group": "P2_1/c", "property": "surface energy and band edges", "of": {"face": "(0 1 1)", "termination": "Sb, with Sb at 0.50 Å and Sb at 0.94 Å beneath it as cut"}, "method": {"name": "r²SCAN+rVV10 on a slab", "program": "dft"}, "notes": ["The cut breaks 9.7 Ba–Sb (3.58 to 3.78 Å) and 3.2 Sb–Sb (2.84 to 2.87 Å) bonds per nm², for the two new faces together.", "The slab is bare and stoichiometric. A learned potential (PET-OMat) chose its cut and starting positions, from which r²SCAN+rVV10 relaxed it, with its middle held.", "The values leave out spin–orbit coupling.", "The remaining notes are on the crystal's structure and ground state.", "Without spin–orbit coupling, a narrow gap in r²SCAN+rVV10 of a compound of Sb, Te, Hg or Tl can be too wide as well as too narrow."], "caution": "Some of these results are doubtful; see the notes after them.", "structure": {"cell": {"a": 7.003, "b": 12.828, "c": 13.003, "beta": 112.5}, "sites": [["Ba", "4e", 0.1125, 0.0536, 0.2228], ["Ba", "4e", 0.2957, 0.5586, 0.0463], ["Ba", "4e", 0.3131, 0.2325, 0.981], ["Sb", "4e", 0.1523, 0.1564, 0.6864], ["Sb", "4e", 0.2036, 0.7298, 0.7642], ["Sb", "4e", 0.2208, 0.6544, 0.5627], ["Sb", "4e", 0.4325, 0.0165, 0.8422], ["O", "4e", 0.3331, 0.0872, 0.4216]], "relaxed_in": "r²SCAN+rVV10", "starting_structure": "a calculated one from the Materials Project", "slab": {"atoms": 64, "thickness_A": 17.5, "surface_cell": {"a": 7.0, "b": 17.69, "gamma": 83.4}}}, "values": {"surface_energy_J_per_m2": null, "ionisation_energy_eV": null, "electron_affinity_eV": null}, "ground_state": {"method": "r²SCAN+rVV10", "program": "dft", "energy_above_hull_meV_per_atom": 0, "magnetic_order": "none"}, "notes_on_the_results": {"notes": ["More than 3.5 Å below the face, neighbouring atoms move 0.5 Å against each other as the slab relaxes, so it may no longer be a piece of this crystal. So its figures are unreliable, and none is given as a value."], "on_the_method": {"known_error": "None applies, since it gives no value."}}, "run_times": {"this_property": ["The learned potential PET-OMat, first guess at the structure, which DFT may not use (32 atoms): 11 s on 4 vCPUs (AMD EPYC).", "The learned potential PET-OMat, screening and relaxations of candidate slabs, 4 runs: from 85 s (at most 128 atoms, 1 face) to 6.5 min (at most 128 atoms, 13 faces) on 16 vCPUs, summing to 15 min.", "r²SCAN+rVV10 relaxation in a fixed cell, 7 runs (cell with vacuum): from 43 s (32 atoms, 8 k-points, 8 steps) to 3.8 min (64 atoms, 18 k-points, 5 steps) on 16 vCPUs (AMD EPYC), summing to 13 min.", "r²SCAN+rVV10 relaxation in a fixed cell (96 atoms, 18 k-points, cell with vacuum, 12 steps): 11 min on 32 vCPUs (AMD EPYC).", "r²SCAN+rVV10 single point, 16 runs: from 16 s (32 atoms, 6 k-points, cell with vacuum) to 10 min (96 atoms, 32 k-points, cell with vacuum) on 16 vCPUs, summing to 36 min.", "r²SCAN+rVV10 single point with band energies, 4 runs: from 14 s (32 atoms, 16 k-points, bands at 1 k-point) to 3.2 min (64 atoms, 12 k-points, bands at 17 k-points, cell with vacuum) on 16 vCPUs (AMD EPYC), summing to 5.7 min.", "HSE06 single point with band energies (32 atoms, 6 k-points, bands at 3 k-points): 29 s on 32 vCPUs (AMD EPYC).", "HSE06 single point, 3 runs (6 k-points, cell with vacuum): from 1.9 min (32 atoms) to 10 min (64 atoms) on 16 vCPUs (AMD EPYC), summing to 14 min.", "Together these used 29 vCPU-hours.", "These runs were for 4 cuts of its faces together."]}}